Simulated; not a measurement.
{"formula": "Ba3Ni6V2O8(AsO4)4", "space_group": "P1", "property": "electric field gradients and quadrupole couplings", "method": {"name": "r²SCAN+U (U = 2.4 eV on Ni and 1 eV on V)", "program": "our DFT code", "known_error": "In our tests on 74 crystals, none a known magnet or with a U, 83 quadrupole couplings lay typically 10% from the measured ones, but small ones can be far off, and in four salts with nearly degenerate d orbitals Fe's Mössbauer splittings were mostly 1.6 to 3 times too large."}, "notes": ["The gradients are for atoms at rest. Vzz is the tensor's principal value of largest size. A coupling is the size of eQVzz/h, for the isotope's tabulated quadrupole moment Q (Stone, IAEA, INDC(NDS)-0833, 2021). A site's number counts its element's sites in the structure's order.", "The gradients are those of the magnetic state, whose order, uneven filling of the orbitals or slight distortion can give a site a gradient or an asymmetry that the structure's symmetry forbids. Where it makes a site's atoms differ, the largest is given. An NQR line leaves out the hyperfine field of that order, which would split it.", "The remaining notes are on the crystal's structure and ground state.", "In our tests on oxides of divalent Mn or Ni, the gap in r²SCAN with a U was mostly too narrow, by up to 1.8 eV.", "r²SCAN+U can choose the wrong magnetic order, or give one to a crystal that really has none."], "caution": "Some of these results are doubtful; see the notes after them.", "values": {"sites": {"Ba1": {"Vzz_1e21_V_per_m2": 9.58, "asymmetry": 0.12, "isotope": "137Ba", "quadrupole_coupling_size_MHz": 54.7, "highest_NQR_line_MHz": 27.4}, "Ba2": {"Vzz_1e21_V_per_m2": 8.52, "asymmetry": 0.06, "isotope": "137Ba", "quadrupole_coupling_size_MHz": 48.6, "highest_NQR_line_MHz": 24.3}, "Ba3": {"Vzz_1e21_V_per_m2": 9.03, "asymmetry": 0.07, "isotope": "137Ba", "quadrupole_coupling_size_MHz": 51.5, "highest_NQR_line_MHz": 25.8}, "Ni1": {"Vzz_1e21_V_per_m2": 0.131, "asymmetry": 0.65, "isotope": "61Ni", "quadrupole_coupling_size_MHz": 0.515, "highest_NQR_line_MHz": 0.275}, "Ni2": {"Vzz_1e21_V_per_m2": -0.178, "asymmetry": 0.6, "isotope": "61Ni", "quadrupole_coupling_size_MHz": 0.695, "highest_NQR_line_MHz": 0.368}, "Ni3": {"Vzz_1e21_V_per_m2": 0.23, "asymmetry": 0.85, "isotope": "61Ni", "quadrupole_coupling_size_MHz": 0.912, "highest_NQR_line_MHz": 0.508}, "Ni4": {"Vzz_1e21_V_per_m2": 0.128, "asymmetry": 0.69, "isotope": "61Ni", "quadrupole_coupling_size_MHz": 0.502, "highest_NQR_line_MHz": 0.27}, "Ni5": {"Vzz_1e21_V_per_m2": -0.26, "asymmetry": 0.75, "isotope": "61Ni", "quadrupole_coupling_size_MHz": 1.04, "highest_NQR_line_MHz": 0.565}, "Ni6": {"Vzz_1e21_V_per_m2": -0.161, "asymmetry": 0.97, "isotope": "61Ni", "quadrupole_coupling_size_MHz": 0.629, "highest_NQR_line_MHz": 0.36}, "V1": {"Vzz_1e21_V_per_m2": -0.35, "asymmetry": 0.71, "isotope": "51V", "quadrupole_coupling_size_MHz": 0.435, "highest_NQR_line_MHz": 0.088}, "V2": {"Vzz_1e21_V_per_m2": -0.37, "asymmetry": 0.41, "isotope": "51V", "quadrupole_coupling_size_MHz": 0.468, "highest_NQR_line_MHz": 0.099}, "As1": {"Vzz_1e21_V_per_m2": -6.8, "asymmetry": 0.02, "Vzz_axis": "towards a neighbouring O", "isotope": "75As", "quadrupole_coupling_size_MHz": 51.2, "highest_NQR_line_MHz": 25.6}, "As2": {"Vzz_1e21_V_per_m2": -6.83, "asymmetry": 0.01, "Vzz_axis": "towards a neighbouring O", "isotope": "75As", "quadrupole_coupling_size_MHz": 51.4, "highest_NQR_line_MHz": 25.7}, "As3": {"Vzz_1e21_V_per_m2": -6.8, "asymmetry": 0.04, "Vzz_axis": "towards a neighbouring O", "isotope": "75As", "quadrupole_coupling_size_MHz": 51.1, "highest_NQR_line_MHz": 25.6}, "As4": {"Vzz_1e21_V_per_m2": -6.66, "asymmetry": 0.02, "Vzz_axis": "towards a neighbouring O", "isotope": "75As", "quadrupole_coupling_size_MHz": 50.1, "highest_NQR_line_MHz": 25.0}, "O1": {"Vzz_1e21_V_per_m2": 12.9, "asymmetry": 0.23, "isotope": "17O", "quadrupole_coupling_size_MHz": 7.97, "highest_NQR_line_MHz": 2.37}, "O2": {"Vzz_1e21_V_per_m2": -3.61, "asymmetry": 0.87, "isotope": "17O", "quadrupole_coupling_size_MHz": 2.23, "highest_NQR_line_MHz": 0.604}, "O3": {"Vzz_1e21_V_per_m2": 12.8, "asymmetry": 0.0, "isotope": "17O", "quadrupole_coupling_size_MHz": 7.94, "highest_NQR_line_MHz": 2.38}, "O4": {"Vzz_1e21_V_per_m2": 12.9, "asymmetry": 0.22, "isotope": "17O", "quadrupole_coupling_size_MHz": 7.99, "highest_NQR_line_MHz": 2.38}, "O5": {"Vzz_1e21_V_per_m2": 12.9, "asymmetry": 0.23, "isotope": "17O", "quadrupole_coupling_size_MHz": 7.96, "highest_NQR_line_MHz": 2.36}, "O6": {"Vzz_1e21_V_per_m2": 1.3, "asymmetry": 0.05, "isotope": "17O", "quadrupole_coupling_size_MHz": 0.808, "highest_NQR_line_MHz": 0.242}, "O7": {"Vzz_1e21_V_per_m2": 12.9, "asymmetry": 0.23, "isotope": "17O", "quadrupole_coupling_size_MHz": 7.96, "highest_NQR_line_MHz": 2.37}, "O8": {"Vzz_1e21_V_per_m2": 12.9, "asymmetry": 0.22, "isotope": "17O", "quadrupole_coupling_size_MHz": 7.98, "highest_NQR_line_MHz": 2.37}, "O9": {"Vzz_1e21_V_per_m2": 12.9, "asymmetry": 0.2, "isotope": "17O", "quadrupole_coupling_size_MHz": 8.0, "highest_NQR_line_MHz": 2.38}, "O10": {"Vzz_1e21_V_per_m2": -3.62, "asymmetry": 0.85, "isotope": "17O", "quadrupole_coupling_size_MHz": 2.24, "highest_NQR_line_MHz": 0.608}, "O11": {"Vzz_1e21_V_per_m2": 12.8, "asymmetry": 0.0, "isotope": "17O", "quadrupole_coupling_size_MHz": 7.94, "highest_NQR_line_MHz": 2.38}, "O12": {"Vzz_1e21_V_per_m2": 13.0, "asymmetry": 0.21, "isotope": "17O", "quadrupole_coupling_size_MHz": 8.02, "highest_NQR_line_MHz": 2.38}, "O13": {"Vzz_1e21_V_per_m2": -3.59, "asymmetry": 0.89, "isotope": "17O", "quadrupole_coupling_size_MHz": 2.22, "highest_NQR_line_MHz": 0.597}, "O14": {"Vzz_1e21_V_per_m2": 12.9, "asymmetry": 0.0, "isotope": "17O", "quadrupole_coupling_size_MHz": 7.96, "highest_NQR_line_MHz": 2.39}, "O15": {"Vzz_1e21_V_per_m2": 12.9, "asymmetry": 0.22, "isotope": "17O", "quadrupole_coupling_size_MHz": 7.98, "highest_NQR_line_MHz": 2.37}, "O16": {"Vzz_1e21_V_per_m2": -3.6, "asymmetry": 0.94, "isotope": "17O", "quadrupole_coupling_size_MHz": 2.23, "highest_NQR_line_MHz": 0.595}, "O17": {"Vzz_1e21_V_per_m2": 12.9, "asymmetry": 0.23, "isotope": "17O", "quadrupole_coupling_size_MHz": 7.99, "highest_NQR_line_MHz": 2.37}, "O18": {"Vzz_1e21_V_per_m2": 13.0, "asymmetry": 0.19, "isotope": "17O", "quadrupole_coupling_size_MHz": 8.05, "highest_NQR_line_MHz": 2.4}, "O19": {"Vzz_1e21_V_per_m2": 12.8, "asymmetry": 0.0, "isotope": "17O", "quadrupole_coupling_size_MHz": 7.92, "highest_NQR_line_MHz": 2.38}, "O20": {"Vzz_1e21_V_per_m2": 12.8, "asymmetry": 0.23, "isotope": "17O", "quadrupole_coupling_size_MHz": 7.95, "highest_NQR_line_MHz": 2.36}, "O21": {"Vzz_1e21_V_per_m2": -3.56, "asymmetry": 0.96, "isotope": "17O", "quadrupole_coupling_size_MHz": 2.2, "highest_NQR_line_MHz": 0.586}, "O22": {"Vzz_1e21_V_per_m2": 1.31, "asymmetry": 0.03, "isotope": "17O", "quadrupole_coupling_size_MHz": 0.811, "highest_NQR_line_MHz": 0.243}, "O23": {"Vzz_1e21_V_per_m2": 12.9, "asymmetry": 0.21, "isotope": "17O", "quadrupole_coupling_size_MHz": 8.01, "highest_NQR_line_MHz": 2.38}, "O24": {"Vzz_1e21_V_per_m2": -3.59, "asymmetry": 0.88, "isotope": "17O", "quadrupole_coupling_size_MHz": 2.22, "highest_NQR_line_MHz": 0.6}}}, "structure": {"cell": {"a": 4.981, "b": 8.28, "c": 13.18, "alpha": 76.86, "beta": 79.1, "gamma": 72.5}, "sites": [["Ba", "1a", 0, 0, 0], ["Ba", "1a", 0.335, 0.0028, 0.3338], ["Ba", "1a", 0.6677, 0.0025, 0.6681], ["Ni", "1a", 0.1126, 0.5033, 0.2781], ["Ni", "1a", 0.2296, 0.4915, 0.0569], ["Ni", "1a", 0.4452, 0.5051, 0.6119], ["Ni", "1a", 0.5628, 0.4894, 0.3912], ["Ni", "1a", 0.7736, 0.5074, 0.9441], ["Ni", "1a", 0.8911, 0.4927, 0.724], ["V", "1a", 0.1015, 0.2769, 0.526], ["V", "1a", 0.7688, 0.2771, 0.1917], ["As", "1a", 0.2344, 0.7227, 0.809], ["As", "1a", 0.4316, 0.2784, 0.859], ["As", "1a", 0.5711, 0.7199, 0.1436], ["As", "1a", 0.9051, 0.7201, 0.4762], ["O", "1a", 0.0355, 0.6525, 0.5945], ["O", "1a", 0.0703, 0.3435, 0.1874], ["O", "1a", 0.1398, 0.9367, 0.7846], ["O", "1a", 0.16, 0.6515, 0.3768], ["O", "1a", 0.1763, 0.3463, 0.9585], ["O", "1a", 0.1967, 0.0629, 0.5496], ["O", "1a", 0.2762, 0.6521, 0.1475], ["O", "1a", 0.2995, 0.3454, 0.7411], ["O", "1a", 0.3646, 0.6559, 0.9273], ["O", "1a", 0.4022, 0.3436, 0.5227], ["O", "1a", 0.4755, 0.934, 0.1208], ["O", "1a", 0.4895, 0.6548, 0.7094], ["O", "1a", 0.5115, 0.3432, 0.2938], ["O", "1a", 0.5272, 0.0645, 0.883], ["O", "1a", 0.61, 0.6522, 0.4806], ["O", "1a", 0.6371, 0.3447, 0.0717], ["O", "1a", 0.7032, 0.6508, 0.2615], ["O", "1a", 0.727, 0.3462, 0.8543], ["O", "1a", 0.8102, 0.9344, 0.452], ["O", "1a", 0.8251, 0.653, 0.0433], ["O", "1a", 0.8434, 0.3438, 0.6277], ["O", "1a", 0.8635, 0.0631, 0.2153], ["O", "1a", 0.9388, 0.6552, 0.8135], ["O", "1a", 0.9704, 0.3432, 0.4059]], "relaxed_in": "r²SCAN+U (U = 2.4 eV on Ni and 1 eV on V)", "starting_structure": "a calculated one from the Materials Project"}, "ground_state": {"method": "r²SCAN+U", "program": "our DFT code", "energy_above_hull_meV_per_atom": 0, "magnetic_order": "ferrimagnetic"}, "notes_on_the_results": {"notes": ["By Löwdin's projections, As1's p orbital along the axis of Vzz holds 0.69 electrons, and the two across it 0.67 each on average; As2's p orbital along the axis of Vzz holds 0.69 electrons, and the two across it 0.67 each on average; As3's p orbital along the axis of Vzz holds 0.70 electrons, and the two across it 0.67 each on average. These counts move charge from anions to cations, so they compare only between sites with like neighbours, and to about 0.03 electron. In our tests an imbalance of under 0.2 electron followed the gradient poorly.", "The gradient at Ni1, Ni2, Ni3, Ni4, Ni5 and Ni6 is less sure than the known error says. In our repeats of gradients over 0.3 × 10²¹ V/m² that passed our other checks, our DFT code's and VASP's sizes differed by over a quarter at 17 of 48 sites of Ni and 12 of 44 of Ir, against 4% of all others.", "Where the asymmetry is near 1, Vzz's sign and axis say little.", "The remaining notes are on the crystal's structure and ground state.", "Its opposed Ni moments are equal, as in an antiferromagnet, and it counts as ferrimagnetic only because no symmetry relates their sites."]}, "run_times": {"this_property": ["Our DFT code, r²SCAN+U single point with electric field gradients (39 atoms, 112 k-points, spin-polarised): 5.9 min on 16 vCPUs (AMD EPYC).", "Our DFT code, r²SCAN+U single point (39 atoms, 112 k-points, spin-polarised): 8.4 min on 16 vCPUs (AMD EPYC).", "Together these used 3.8 vCPU-hours."]}}